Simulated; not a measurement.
{"formula": "Cs2LiRhBr6", "space_group": "P-3m1", "property": "Bader charges", "method": {"name": "r²SCAN+rVV10, with Bader's analysis of the density", "program": "our DFT code", "known_error": "In our tests on over 100 crystals, our DFT code's and VASP's mean charges of an element differed by 0.01 e in the median, and by about 0.3 e at most, in perchlorates, where our DFT code's match a calculation with all the electrons."}, "notes": ["A Bader charge is not an oxidation state: in a salt it's usually smaller, and in an alloy it also counts how the atoms share the space.", "Our own script averages the atoms' charges, and gives any maximum of the density on a bond between two like atoms of a non-metal or metalloid to those atoms.", "The remaining notes are on the crystal's structure and ground state.", "In our tests on compounds of Rh, Ir, Pd, Pt or Au with oxygen or a halogen, the gap in r²SCAN+rVV10 was typically 30 to 50% narrower than HSE06's, which may itself be too wide."], "structure": {"cell": {"a": 7.434, "c": 6.305}, "sites": [["Cs", "2d", "1/3", "2/3", 0.2502], ["Li", "1a", 0, 0, 0], ["Rh", "1b", 0, 0, 0.5], ["Br", "6i", 0.1592, 0.8408, 0.7291]], "relaxed_in": "r²SCAN+rVV10", "starting_structure": "a calculated one, made by putting other elements into a structure from the Materials Project or the Crystallography Open Database and relaxing it with the learned potential PET-OMat"}, "values": {"mean_charges_e": {"Cs": 0.85, "Li": 0.9, "Rh": 0.72, "Br": -0.56}, "mean_basin_volumes_Å3": {"Cs": 37.2, "Li": 3.6, "Rh": 14.6, "Br": 34.8}}, "ground_state": {"method": "r²SCAN+rVV10", "program": "our DFT code", "energy_above_hull_meV_per_atom": 0, "magnetic_order": "none"}, "run_times": {"this_property": ["Our DFT code, r²SCAN+rVV10 single point with Bader charges (10 atoms, 150 k-points): 26 s on 4 vCPUs (Intel Xeon)."]}}